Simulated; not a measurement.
{"formula": "Sc2Co5SnSi2", "space_group": "P4/mbm", "property": "plasma frequency and Fermi velocity", "method": {"name": "r²SCAN", "program": "The DFT code and BoltzTraP2 26.3.1", "known_error": "In our tests on 28 metals, its plasma frequencies missed the measured ones by 13% in the median and were mostly too high, most of all in the magnets Fe and FeSn, at 1.7 and 2.6 times the measured."}, "notes": ["BoltzTraP2 interpolated the bands from 210 irreducible k-points. The sums over the Fermi surface are at 300 K, without spin–orbit coupling. The plasma frequency is Drude's, unscreened. All electrons are taken to have one mean free path λ, which isn't calculated. Correlations that make electrons heavier are left out.", "These are the figures of the magnetic order that is given, and can change much with that order.", "The remaining notes are on the crystal's structure and ground state.", "r²SCAN puts the magnetic metals Cr, Fe and Co too low in energy beside many of their compounds, so one that has been made can seem unstable, most of all where that element is among its competing phases.", "r²SCAN can give a metal moments that are too large, or that the real one lacks, and can choose the wrong order."], "caution": "The crystal's structure or ground state is in some doubt; see the notes after the results.", "structure": {"cell": {"a": 9.264, "c": 3.205}, "sites": [["Sc", "4g", 0.177, 0.677, 0], ["Co", "2c", 0, 0.5, 0.5], ["Co", "8j", 0.0639, 0.2185, 0.5], ["Sn", "2a", 0, 0, 0], ["Si", "4g", 0.3819, 0.8819, 0]], "relaxed_in": "r²SCAN", "starting_structure": "a calculated one from the Alexandria database"}, "values": {"plasma_frequency_eV": 2.62, "rms_fermi_velocity_1e5_m_per_s": 3.32, "resistivity_times_mean_free_path_1e-16_ohm_m2": 26.7, "lowest_plasma_frequency_eV": 1.9, "highest_plasma_frequency_eV": 3.66, "resistivity_times_mean_free_path_along_best_axis_1e-16_ohm_m2": 14.9, "resistivity_times_mean_free_path_along_worst_axis_1e-16_ohm_m2": 44.4, "spin_polarisation_of_current_percent": 55}, "ground_state": {"method": "r²SCAN", "program": "dft", "energy_above_hull_meV_per_atom": 84, "magnetic_order": "ferromagnetic", "kind_of_order_is_decided_in_this_method": false}, "notes_on_the_results": {"notes": ["The plasma frequency is 1.90 eV in the ab plane and 3.66 along c, with a root mean square of 2.62.", "The resistivity times λ is 44.4 × 10⁻¹⁶ Ω m² in the ab plane and 14.9 along c, with a harmonic mean of 26.7.", "The mean plasma frequency is 2.31 eV for the majority spin and 1.24 eV for the minority spin, which add in squares. In these sums the two spins have 0.26 and 0.07 states per eV and atom, with root-mean-square velocities of 3.27 and 3.51 × 10⁵ m/s. With one relaxation time, the current's spin polarisation is 55%, in favour of the majority spin.", "The remaining notes are on the crystal's structure and ground state.", "The search of magnetic orders also led to another form, with space group P4/mbm and 13.74 Å³ per atom, which is 4 meV per atom lower.", "The magnetic order is undecided, since the lowest states are too close to rank with confidence."]}, "run_times": {"this_property": ["r²SCAN single point with band energies, 5 runs (20 atoms, 384 k-points, spin-polarised): from 26 s (bands at 42 k-points) to 3.1 min (bands at 320 k-points) on 16 vCPUs, summing to 8.4 min.", "BoltzTraP2, band interpolation and Boltzmann transport, 3 runs (20 atoms, 19 bands): from 5 s (42 irreducible k-points) to 9 s (210 irreducible k-points) on 4 vCPUs (Intel Xeon), summing to 19 s.", "Together these used 2.3 vCPU-hours."]}}